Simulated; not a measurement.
{"material": "P6/mmm TaB₂(10-11) on Im-3m Nb(110)", "family": "joints between two conductors", "design": {"substrate": "Nb", "film": "TaB2", "fit": 1}, "method": "One abrupt interface between two stoichiometric slabs in vacuum, at 0 K, with the film strained to the substrate. Indices are on the axes of each space group's standard setting. Each crystal was relaxed beforehand in r²SCAN+rVV10 in VASP. The learned potential PET-MAD ranked its faces and endings, and with D3 chose the arrangement, and but for magnetic metals and some other magnets set the film's thinning and inner displacements and each slab's far face, which DFT holds as they are. r²SCAN+rVV10 in our DFT code (PAW, 480 eV, dipole correction) relaxed up to 6 Å on each side of the interface, and the same atoms of each slab alone, for up to three pairs of endings. The values are those of the pair with the highest work of separation less the cost of its two cuts, which is the potential's less what the bare slabs gain in DFT.", "check_against_measurements": {"summary": "The works were compared with published values for 30 pairs. The 6 pairs of solid elements, whose values rest on estimated surface energies, were 0.27 J/m² off (root mean square), but the 24 of a metal on a carbide, nitride or boride, mostly measured as liquid drops and then raised by 28% (the median by which the solid metals' calculated surface energies exceed their liquids' measured surface tensions), were 1.3 J/m² too high on average, and their differences hardly beat predicting none (1.15 against 1.26 J/m²). The work functions of 41 faces, nearly all of elements, were 0.31 eV off, and 0.11 eV too low on average. Works between other compounds, and the distance, are unchecked. About a fifth of the library was added after this comparison: most of its magnets, ordered alloys and semimetals, every crystal of over 24 atoms, and those with Pr, Nd or a noble gas.", "properties": {"work of separation": {"bar": "missed, with an error in a change of 1.18 J/m², against a bar of 0.45 and 1.44 for predicting no change", "least_change_taken_as_resolved": "1.45 J/m²"}, "contact potential": {"bar": "missed, with an error in a change of 0.41 eV, against a bar of 0.30 and 0.82 for predicting no change", "least_change_taken_as_resolved": "0.45 eV"}}}, "warnings": ["Nothing tests how far the two crystals would react in time, or whether this interface could be grown. Other faces, endings or oxygen contents can give very different values."], "substrate": {"formula": "Nb", "space_group": "Im-3m", "lattice_lengths_A": [3.294, 3.294, 3.294], "face": "(110)", "cells_in_the_ending": 1, "outer_planes_before_relaxing": "Nb, Nb at 2.3 Å", "bare_work_function_eV": 4.69}, "film": {"formula": "TaB2", "space_group": "P6/mmm", "lattice_lengths_A": [3.082, 3.082, 3.31], "face": "(10-11)", "cells_in_the_ending": 1, "outer_planes_before_relaxing": "B, Ta at 0.3 Å, B at 0.7 Å, B at 2.1 Å", "on_the_relaxed_bare_face": "each element's outermost atom lies at a depth of 0.0 Å for B and 0.4 Å for Ta", "note": "The lattice lengths are the unstrained crystal's, and the bare levels the strained film's.", "bare_work_function_eV": 4.49}, "fit": "7 cells of TaB₂(10-11) on 12 of Nb(110), with [10-1-2] along [1-15], in 92.1 Å² and 186 atoms; the film is strained by +2.5% and −2.0% in the plane and +0.1% along its normal", "values": {"work_of_separation_J_per_m2": 4.16, "shortest_distance_across_A": 2.21, "contact_potential_eV": -0.2}, "standard_errors": {}, "definitions": {"work_of_separation_J_per_m2": "The energy to part the interface into two relaxed slabs, with the film still strained.", "shortest_distance_across_A": "The shortest distance between an atom of the substrate and one of the film.", "contact_potential_eV": "The film's work function less the substrate's, on the bare faces that join."}, "search": ["the learned potential PET-MAD, with D3's dispersion, relaxed 32 placings, and has a work of separation of 4.59 J/m² for this one", "TaB₂ ends, before relaxing and in one cell of its face, in B, Ta at 0.3 Å, B at 0.7 Å, B at 2.1 Å"], "other_endings": [], "bonding": "shortest distance across 2.21 Å (B–Nb, the film's atom first); contacts within 1.17 times their covalent radii and 0.7 Å of both atoms' shortest: B–Nb 22.8 per nm² at 2.21–2.82 Å, Ta–Nb 13.0 per nm² at 2.76–3.19 Å", "structure": {"cell_A": [[2.853, 8.069, 0.0], [-11.412, 0.0, 0.0], [0.0, 0.0, 35.84]], "symbols": "Nb Nb Nb Nb Nb Nb Nb Nb Nb Nb Nb Nb Nb Nb Nb Nb Nb Nb Nb Nb Nb Nb Nb Nb Nb Nb Nb Nb Nb Nb Nb Nb Nb Nb Nb Nb Nb Nb Nb Nb Nb Nb Nb Nb Nb Nb Nb Nb Nb Nb Nb Nb Nb Nb Nb Nb Nb Nb Nb Nb B Ta B B Ta B B Ta B B Ta B B Ta B B Ta B B Ta B B Ta B B Ta B B Ta B B Ta B B Ta B B Ta B B Ta B B Ta B B Ta B B Ta B B Ta B B Ta B B Ta B B Ta B B Ta B B Ta B B Ta B B Ta B B Ta B B Ta B B Ta B B Ta B B Ta B B Ta B B Ta B B Ta B B Ta B B Ta B B Ta B B Ta B B Ta B B Ta B B Ta B B Ta B B Ta B", "substrate_atoms": 60, "positions_from_the_learned_potential_A": [[-5.71, 8.07, 6.78], [-7.61, 1.34, 9.01], [-8.56, -0.0, 11.35], [-7.54, 1.33, 13.64], [-8.49, 0.05, 15.96], [-9.51, 2.69, 6.78], [-8.56, 4.03, 9.01], [-9.51, 2.69, 11.35], [-8.61, 4.0, 13.63], [-9.4, 2.63, 15.93], [-2.86, 8.07, 6.78], [-4.76, 1.34, 9.01], [-5.71, -0.0, 11.35], [-4.69, 1.35, 13.68], [-5.69, 0.05, 16.03], [-6.66, 2.69, 6.78], [-5.71, 4.03, 9.01], [-6.66, 2.69, 11.35], [-5.7, 4.05, 13.64], [-6.56, 2.74, 16.09], [-7.61, 5.38, 6.78], [-6.66, 6.72, 9.01], [-7.61, 5.38, 11.35], [-6.68, 6.73, 13.64], [-7.9, 5.17, 15.84], [-0.0, 8.07, 6.78], [-1.9, 1.34, 9.01], [-2.85, -0.0, 11.35], [-1.89, 1.3, 13.71], [-2.75, 0.16, 16.3], [-3.81, 2.69, 6.78], [-2.86, 4.03, 9.01], [-3.8, 2.69, 11.35], [-2.83, 4.08, 13.67], [-3.67, 2.8, 15.89], [-4.76, 5.38, 6.78], [-3.81, 6.72, 9.01], [-4.75, 5.38, 11.35], [-3.78, 6.73, 13.67], [-4.94, 5.5, 15.98], [2.85, 8.07, 6.78], [-10.46, 1.34, 9.01], [0.0, 0.0, 11.35], [-10.47, 1.28, 13.66], [-8.36, 7.81, 16.23], [-0.95, 2.69, 6.78], [-0.0, 4.03, 9.01], [-0.95, 2.69, 11.35], [-0.03, 4.05, 13.69], [-0.76, 2.44, 15.94], [-1.9, 5.38, 6.78], [-0.95, 6.72, 9.01], [-1.9, 5.38, 11.35], [-0.95, 6.76, 13.8], [-2.17, 5.38, 16.27], [0.95, 5.38, 6.78], [1.9, 6.72, 9.01], [0.95, 5.38, 11.35], [1.85, 6.72, 13.72], [0.69, 5.28, 16.08], [-3.85, 1.32, 29.06], [-5.86, 0.2, 28.65], [-5.05, 2.51, 28.75], [-4.69, 3.55, 27.02], [-3.87, 1.25, 26.66], [-3.06, 3.53, 26.34], [-5.54, 1.17, 24.95], [-4.73, 3.45, 24.61], [-3.93, 1.12, 24.26], [-3.56, 2.18, 22.88], [-5.61, 1.01, 22.54], [-4.8, 3.28, 22.19], [-1.58, 7.82, 20.85], [-3.64, 2.02, 20.45], [-5.68, 0.86, 20.13], [-5.3, 1.88, 18.6], [-1.64, 7.63, 18.54], [-3.71, 1.8, 17.97], [-6.7, 2.47, 29.06], [-8.71, 1.35, 28.65], [-7.9, 3.66, 28.75], [-7.54, 4.7, 27.02], [-6.72, 2.4, 26.66], [-5.92, 4.68, 26.34], [-8.39, 2.32, 24.95], [-7.59, 4.61, 24.61], [-6.79, 2.27, 24.26], [-6.41, 3.33, 22.88], [-8.47, 2.16, 22.54], [-7.66, 4.44, 22.18], [-7.3, 0.91, 20.82], [-6.49, 3.17, 20.5], [-8.55, 2.04, 20.11], [-8.18, 3.09, 18.56], [-7.37, 0.82, 18.48], [-6.51, 3.06, 18.25], [-3.85, 5.93, 29.06], [-5.86, 4.81, 28.65], [-5.05, 7.12, 28.75], [-7.54, 0.09, 27.02], [-3.87, 5.86, 26.66], [-5.92, 0.07, 26.34], [-5.54, 5.78, 24.95], [-4.73, 8.06, 24.61], [-3.93, 5.73, 24.26], [-3.56, 6.79, 22.88], [-5.61, 5.61, 22.53], [-4.81, 7.89, 22.18], [-4.43, 4.35, 20.81], [-3.64, 6.64, 20.42], [-5.64, 5.48, 20.11], [-5.28, 6.55, 18.55], [-4.48, 4.19, 18.44], [-3.66, 6.53, 17.85], [-9.55, 3.63, 29.06], [-0.15, 2.51, 28.65], [0.66, 4.81, 28.75], [1.02, 5.86, 27.02], [-9.57, 3.56, 26.66], [-8.77, 5.84, 26.34], [0.16, 3.47, 24.95], [0.97, 5.76, 24.61], [-9.64, 3.43, 24.26], [-9.26, 4.49, 22.88], [0.1, 3.31, 22.53], [0.91, 5.59, 22.19], [-10.15, 2.06, 20.81], [-9.33, 4.34, 20.42], [0.04, 3.18, 20.11], [0.44, 4.23, 18.62], [-10.24, 1.89, 18.44], [-9.35, 4.21, 17.87], [-6.7, 7.09, 29.06], [-8.71, 5.96, 28.65], [-10.76, 0.2, 28.75], [-10.39, 1.24, 27.02], [-6.72, 7.01, 26.66], [-8.77, 1.23, 26.34], [-8.39, 6.93, 24.95], [-10.44, 1.15, 24.61], [-6.79, 6.88, 24.26], [-6.41, 7.95, 22.88], [-8.46, 6.77, 22.54], [-10.51, 0.97, 22.17], [-7.27, 5.51, 20.8], [-6.47, 7.79, 20.43], [-8.51, 6.64, 20.14], [-8.18, 7.72, 18.68], [-7.3, 5.39, 18.48], [-6.57, 7.66, 18.02], [-1.0, 4.78, 29.06], [-3.0, 3.66, 28.65], [-2.2, 5.97, 28.75], [-1.83, 7.01, 27.02], [-1.01, 4.71, 26.66], [-0.21, 6.99, 26.34], [-2.69, 4.63, 24.95], [-1.88, 6.91, 24.61], [-1.08, 4.58, 24.26], [-0.7, 5.64, 22.88], [-2.76, 4.46, 22.53], [-1.95, 6.74, 22.19], [-1.58, 3.21, 20.8], [-0.76, 5.47, 20.46], [-2.81, 4.33, 20.12], [-2.42, 5.38, 18.69], [-1.69, 3.08, 18.45], [-0.77, 5.33, 18.08], [-1.0, 0.17, 29.06], [-0.15, 7.12, 28.65], [-2.2, 1.35, 28.75], [-1.83, 2.4, 27.02], [-1.01, 0.1, 26.66], [-0.21, 2.38, 26.34], [-2.69, 0.01, 24.95], [-1.88, 2.3, 24.61], [1.77, 8.04, 24.26], [-0.7, 1.03, 22.88], [0.1, 7.92, 22.55], [-1.95, 2.13, 22.18], [1.28, 6.67, 20.84], [-0.78, 0.88, 20.44], [0.04, 7.78, 20.16], [-2.48, 0.75, 18.7], [1.25, 6.54, 18.5], [-0.92, 0.79, 17.95]], "relaxed_positions_A": [[-5.71, 8.07, 6.78], [-7.61, 1.34, 9.01], [-8.56, 0.0, 11.35], [-7.55, 1.34, 13.62], [-8.5, 0.09, 15.93], [-9.51, 2.69, 6.78], [-8.56, 4.03, 9.01], [-9.51, 2.69, 11.35], [-8.6, 4.01, 13.59], [-9.37, 2.64, 15.92], [-2.86, 8.07, 6.78], [-4.76, 1.34, 9.01], [-5.71, 0.0, 11.35], [-4.71, 1.36, 13.66], [-5.73, 0.05, 16.03], [-6.66, 2.69, 6.78], [-5.71, 4.03, 9.01], [-6.66, 2.69, 11.35], [-5.69, 4.05, 13.63], [-6.55, 2.76, 16.09], [-7.61, 5.38, 6.78], [-6.66, 6.72, 9.01], [-7.61, 5.38, 11.35], [-6.67, 6.74, 13.6], [-7.9, 5.23, 15.8], [-0.0, 8.07, 6.78], [-1.9, 1.34, 9.01], [-2.85, 0.0, 11.35], [-1.92, 1.32, 13.68], [-2.77, 0.16, 16.26], [-3.81, 2.69, 6.78], [-2.86, 4.03, 9.01], [-3.8, 2.69, 11.35], [-2.83, 4.06, 13.65], [-3.67, 2.82, 15.9], [-4.76, 5.38, 6.78], [-3.81, 6.72, 9.01], [-4.75, 5.38, 11.35], [-3.78, 6.72, 13.65], [-4.94, 5.52, 15.97], [2.85, 8.07, 6.78], [-10.46, 1.34, 9.01], [0.0, 0.0, 11.35], [-10.48, 1.33, 13.63], [-8.37, 7.83, 16.19], [-0.95, 2.69, 6.78], [-0.0, 4.03, 9.01], [-0.95, 2.69, 11.35], [-0.03, 4.05, 13.66], [-0.74, 2.44, 15.96], [-1.9, 5.38, 6.78], [-0.95, 6.72, 9.01], [-1.9, 5.38, 11.35], [-0.97, 6.76, 13.76], [-2.17, 5.39, 16.26], [0.95, 5.38, 6.78], [1.9, 6.72, 9.01], [0.95, 5.38, 11.35], [1.84, 6.73, 13.68], [0.7, 5.3, 16.04], [-3.87, 1.3, 29.09], [-5.88, 0.18, 28.69], [-5.07, 2.49, 28.78], [-4.71, 3.53, 27.06], [-3.89, 1.23, 26.7], [-3.09, 3.51, 26.37], [-5.56, 1.15, 24.99], [-4.76, 3.43, 24.64], [-3.96, 1.1, 24.3], [-3.58, 2.16, 22.91], [-5.63, 0.99, 22.58], [-4.82, 3.27, 22.21], [-1.58, 7.82, 20.87], [-3.63, 2.0, 20.49], [-5.68, 0.84, 20.15], [-5.3, 1.88, 18.6], [-1.64, 7.65, 18.56], [-3.69, 1.81, 18.0], [-6.72, 2.45, 29.09], [-8.73, 1.33, 28.69], [-7.93, 3.64, 28.78], [-7.56, 4.68, 27.06], [-6.74, 2.38, 26.7], [-5.94, 4.66, 26.37], [-8.42, 2.3, 24.99], [-7.61, 4.59, 24.64], [-6.81, 2.25, 24.3], [-6.43, 3.31, 22.91], [-8.48, 2.14, 22.57], [-7.68, 4.42, 22.21], [-7.29, 0.9, 20.84], [-6.49, 3.16, 20.53], [-8.55, 2.02, 20.12], [-8.17, 3.08, 18.54], [-7.36, 0.8, 18.49], [-6.5, 3.06, 18.27], [-3.87, 5.91, 29.09], [-5.88, 4.79, 28.69], [-5.07, 7.1, 28.78], [-7.56, 0.07, 27.06], [-3.89, 5.84, 26.7], [-5.94, 0.05, 26.37], [-5.56, 5.76, 24.99], [-4.76, 8.04, 24.64], [-3.96, 5.71, 24.3], [-3.58, 6.77, 22.91], [-5.62, 5.6, 22.56], [-4.82, 7.88, 22.2], [-4.43, 4.35, 20.83], [-3.63, 6.61, 20.46], [-5.65, 5.46, 20.12], [-5.27, 6.54, 18.56], [-4.47, 4.19, 18.45], [-3.64, 6.52, 17.88], [-9.58, 3.61, 29.09], [-0.17, 2.49, 28.69], [0.63, 4.79, 28.78], [1.0, 5.84, 27.06], [-9.6, 3.54, 26.7], [-8.79, 5.82, 26.37], [0.14, 3.45, 24.99], [0.95, 5.74, 24.64], [-9.66, 3.41, 24.3], [-9.29, 4.47, 22.91], [0.09, 3.3, 22.57], [0.89, 5.57, 22.2], [-10.14, 2.06, 20.83], [-9.33, 4.31, 20.44], [0.03, 3.16, 20.12], [0.44, 4.24, 18.64], [-10.23, 1.91, 18.47], [-9.35, 4.22, 17.89], [-6.72, 7.07, 29.09], [-8.73, 5.94, 28.69], [-10.78, 0.18, 28.78], [-10.41, 1.22, 27.06], [-6.74, 6.99, 26.7], [-8.79, 1.21, 26.37], [-8.42, 6.91, 24.99], [-10.46, 1.13, 24.64], [-6.81, 6.86, 24.3], [-6.43, 7.93, 22.91], [-8.47, 6.76, 22.57], [-10.53, 0.96, 22.2], [-7.27, 5.5, 20.82], [-6.48, 7.77, 20.48], [-8.51, 6.62, 20.13], [-8.16, 7.72, 18.68], [-7.28, 5.38, 18.49], [-6.55, 7.66, 18.03], [-1.02, 4.76, 29.09], [-3.03, 3.64, 28.69], [-2.22, 5.95, 28.78], [-1.86, 6.99, 27.06], [-1.04, 4.69, 26.7], [-0.23, 6.97, 26.37], [-2.71, 4.61, 24.99], [-1.9, 6.89, 24.64], [-1.1, 4.56, 24.3], [-0.73, 5.62, 22.91], [-2.77, 4.44, 22.57], [-1.97, 6.71, 22.2], [-1.58, 3.2, 20.84], [-0.77, 5.46, 20.49], [-2.82, 4.31, 20.13], [-2.41, 5.39, 18.69], [-1.68, 3.08, 18.49], [-0.77, 5.35, 18.08], [-1.02, 0.15, 29.09], [-0.17, 7.1, 28.69], [-2.22, 1.33, 28.78], [-1.86, 2.38, 27.06], [-1.04, 0.08, 26.7], [-0.23, 2.36, 26.37], [-2.71, -0.01, 24.99], [-1.9, 2.28, 24.64], [1.75, 8.02, 24.3], [-0.73, 1.01, 22.91], [0.08, 7.91, 22.58], [-1.97, 2.12, 22.21], [1.28, 6.66, 20.85], [-0.77, 0.87, 20.48], [0.04, 7.77, 20.16], [-2.47, 0.74, 18.72], [1.25, 6.53, 18.51], [-0.89, 0.78, 17.97]], "largest_force_eV_per_A": 0.053}, "run_times": ["structure search with the learned potential PET-MAD and D3 (186 atoms): 254 s on 16 vCPUs (Intel Xeon).", "r²SCAN+rVV10 relaxation of a slab in our DFT code, 3 runs (60 to 186 atoms): 22 to 356 s each on 16 vCPUs (Intel Xeon).", "r²SCAN+rVV10 single point of a slab in our DFT code, 3 runs (60 to 186 atoms): 42 to 1,034 s each on 16 vCPUs (Intel Xeon)."]}